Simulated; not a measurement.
{"material": "amorphous Zr₄₈Al₃₂Hf₂₀ oxide", "nominal_atomic_percent": {"Al": 11.27, "Hf": 7.04, "O": 64.79, "Zr": 16.9}, "how_its_cells_were_made": "The learned potential PET-MAD-S 1.6 cooled 6 melts of about 100 atoms (starting temperature 3300 to 4100 K) at 74 to 91 K/ps, with its pressure corrected to DFT's, to 45% of their starting temperature, and then to 300 K in a few ps. VASP, in r²SCAN+rVV10 without spin, then relaxed each glass's atoms and volume at 0 K. Springs kept the hot anions from pairing. So fast a quench leaves more disorder than a real glass has, and the composition may really crystallise or unmix.", "cells": 6, "density": {"method": "The volume that VASP's r²SCAN+rVV10 gave after the learned potential's quench.", "known_error": "It was 4% from the measured density (root mean square) in 45 oxide glasses and dense films.", "g_per_cm3": 5.78}, "thermal_conductivity": {"method": "Calculated by the harmonic theory of Allen and Feldman, in r²SCAN+rVV10 without spin, by our plane-wave PAW DFT code. That relaxed each cell's atoms again at its volume, to 0.003 eV/Å, and found its force constants by perturbation theory, at 500 eV and Γ. They were interpolated to 4×4×4 wavevectors, with the long-ranged forces of the Born charges. A mode's diffusivity sums its couplings to the others by the heat flux, and we gave that sum's delta function a Gaussian's standard deviation of 1.2 to 1.3 meV, which is four spacings of the lower half of the modes. The modes have Bose–Einstein statistics, and the structure is frozen at every temperature. Anharmonicity, the long free paths of sound waves, any electrons' heat and a film's interfaces are left out.", "known_error": "It usually reads low, and it failed its check on films. For about 55 bulk oxide glasses at room temperature, it gave a median 0.8 of the measured value, and 0.65 to 1.1 for eight in ten. About a quarter of those were measured as diffusivities, which we multiplied by our own heat capacities. For 19 oxide and nitride films the median was 0.8 too, but that range was 0.5 to 1.6, and it predicted the changes between one laboratory's films no better than assuming none. In–Zn and In–Ga–Zn oxides read 0.45 to 0.75, and no oxide of Hf or Zr could be checked. Other temperatures are nearly unchecked, and the cold values can be much lower still, as Si₃N₄'s was at 100 K.", "numerical_tests": "In tests on three to fourteen oxide cells each, other k-points, a higher cutoff or HSE06 moved the value at 300 K by under 2%. Twice the atoms moved Al₂O₃'s by 2%, and SiO₂'s by −1 ± 8%. VASP's force constants, with our own sum, agreed within 3% in two cells.", "at_300_k_w_per_m_k": 0.989, "its_standard_error_over_the_cells": 0.01, "by_cell_at_300_k_w_per_m_k": {"1": 1.04, "2": 0.969, "3": 0.99, "4": 0.996, "5": 0.977, "6": 0.965}, "thermal_diffusivity_at_300_k_mm2_per_s": 0.39, "by_temperature_w_per_m_k": {"100 K": 0.435, "150 K": 0.64, "200 K": 0.795, "250 K": 0.908, "300 K": 0.989, "400 K": 1.09, "500 K": 1.15, "600 K": 1.18}}, "minimum_thermal_conductivity": {"method": "Cahill and Pohl's formula, for comparison, with the speeds of sound from Voigt's averages of VASP's r²SCAN+rVV10 elastic constants. For those a learned potential proposed how the ions follow a strain.", "known_error": "For about 75 oxides and nitrides, the value at 300 K was a median 1.0 times the measured one, and 0.7 to 1.6 for eight in ten. Such cells' Young's moduli average about a fifth under the measured ones, so the speeds are probably a tenth low.", "longitudinal_and_transverse_speeds_km_per_s": [5.96, 3.13], "at_300_k_w_per_m_k": 1.1, "at_high_temperature_w_per_m_k": 1.3}, "thermodynamics": {"method": "Our harmonic sums over the same r²SCAN+rVV10 modes of our DFT code, at constant volume.", "known_error": "They weren't checked against measurements. They leave out anharmonicity, expansion, the glass transition and the configurational entropy.", "heat_capacity_j_per_g_k": {"100 K": 0.159, "150 K": 0.255, "200 K": 0.333, "250 K": 0.393, "300 K": 0.438, "400 K": 0.496, "500 K": 0.529, "600 K": 0.55}, "vibrational_entropy_at_300_k_j_per_k_and_mole_of_atoms": 17.4, "zero_point_energy_mev_per_atom": 74.5}, "vibrations": {"method": "Our sums over the same harmonic r²SCAN+rVV10 modes and Allen–Feldman diffusivities of our DFT code, with the cells pooled. A participation ratio is 1 where all atoms share a mode's energy equally.", "known_error": "They weren't checked against measurements. In four cells of various glasses, VASP's wavenumbers agreed within about 5 cm⁻¹ (root mean square). So small a cell describes the lowest band poorly, and overstates a localised mode's participation ratio.", "columns": ["per cent of the modes", "their mean diffusivity in mm²/s", "per cent of the conductivity at 300 K", "their mean participation ratio at Γ", "per cent of the infrared intensity at Γ, by the Born charges of every cell"], "by_wavenumber_per_cm": {"0 to 50": [1.0, 1.212, 4.1, 0.13, 0.1], "50 to 100": [5.0, 0.595, 10.4, 0.19, 0.7], "100 to 150": [7.5, 0.459, 11.8, 0.26, 1.3], "150 to 200": [8.1, 0.441, 11.9, 0.35, 3.1], "200 to 250": [8.1, 0.404, 10.4, 0.4, 5.3], "250 to 300": [8.3, 0.386, 9.7, 0.44, 9.5], "300 to 350": [7.7, 0.356, 8.0, 0.45, 9.8], "350 to 400": [7.6, 0.34, 7.0, 0.42, 11.5], "400 to 450": [7.4, 0.33, 6.1, 0.4, 12.2], "450 to 500": [7.3, 0.331, 5.6, 0.39, 10.6], "500 to 550": [6.7, 0.305, 4.4, 0.36, 10.1], "550 to 600": [5.5, 0.302, 3.3, 0.34, 7.1], "600 to 650": [4.4, 0.302, 2.3, 0.31, 4.5], "650 to 700": [3.9, 0.293, 1.8, 0.31, 4.6], "700 to 750": [3.7, 0.27, 1.4, 0.27, 2.6], "750 to 800": [3.4, 0.241, 1.0, 0.21, 2.8], "800 to 850": [2.2, 0.214, 0.5, 0.14, 1.7], "850 to 900": [1.4, 0.132, 0.2, 0.08, 1.2], "900 to 950": [0.6, 0.075, 0.0, 0.04, 0.9], "950 to 1000": [0.2, 0.038, 0.0, 0.02, 0.2]}}, "dielectric_response": {"method": "Perturbation theory in r²SCAN+rVV10 by our DFT code, on a shifted 2×2×2 mesh, with the ions' part from the harmonic modes at Γ. One soft mode can dominate that part in a cell, so these are medians over every cell.", "known_error": "These weren't themselves checked against measurements. In 356 oxide cells both constants were a median 2% above those of a method in VASP, whose static constant erred by about 25% against measured oxides. That one was 1.6 to 1.8 times too high for five of nine films with much La or Zr, and only 0.4 to 0.6 of the four highest measured constants, those of Nb₂O₅, SrTa₂O₆, LaLuO₃ and a bismuth borate.", "electronic_dielectric_constant": 4.15, "static_dielectric_constant": 20.4, "mean_born_charges_e": {"Al": 3.01, "Hf": 4.93, "O": -2.37, "Zr": 5.05}}, "run_times": ["r²SCAN+rVV10 relaxation, perturbation theory with a field and Allen–Feldman sums in our DFT code, 6 runs (97 to 102 atoms): 468 to 650 s each on 16 vCPUs (AMD EPYC)."]}